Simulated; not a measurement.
{"title": "Ligand exchange on a hydrogen-ended face, on Ge(100)-(2×1), with one H on each dimer atom: Ta(NMe₂)₅ binds at Ge–H and loses NMe₂ as HNMe₂", "sort": "ligand exchange on a hydrogen-ended face", "process": "Steps of this sort occur in a precursor's half-cycle of atomic layer deposition. These molecules and this surface are one of many combinations that were calculated for comparison, and need not be a working process.", "equation": "Ge–H* + Ta(NMe₂)₅ → Ge–Ta(NMe₂)₄* + HNMe₂", "notation": "A star marks what is bound to the surface. NMe₂ is dimethylamido.", "surface": "Ge(100)-(2×1), with one H on each dimer atom", "molecules": ["Ta(NMe₂)₅, pentakis(dimethylamido)tantalum (PDMAT)", "HNMe₂, dimethylamine"], "series": [{"series": "on several surfaces: Ta(NMe₂)₅ binds at X–H and loses NMe₂ as HNMe₂", "what_changes": "the surface", "here": "Ge(100)-(2×1), with one H on each dimer atom"}], "method": {"slab": "The slab was cut from the bulk crystal, with 7 atomic layers and an H-capped back. The lowest 2 layers and their H are held. The cell has r²SCAN+rVV10's own lattice constants. For this record DFT relaxed all but the 32 held atoms of the slab's 80 (Ge₅₆H₂₄), in a periodic cell of 11.31 by 11.31 Å at 90° (1.28 nm²) that is 30 Å high.", "dft": "Plane-wave PAW DFT in our DFT code, with a cutoff of 510 eV (around which the plane waves fade out), a 2×2 mesh of k-points shifted from Γ by 0.5 and 0.5 of a step, Gaussian smearing of 0.01 eV and a dipole correction. Each gas is one molecule in a box, at the same cutoff. Structures were converged on r²SCAN+rVV10's own forces, to 0.03 eV/Å unless a doubt says otherwise, by our optimiser, in which a learned potential only chooses the next point. Each energy is then a single point with a search for lower electronic states, magnetic ones included. The values in HSE06-D3(BJ), rev-vdW-DF2, RPBE and ωB97M-V are such single points on r²SCAN+rVV10's structures, and not those methods' own minima or saddles. RPBE has no dispersion term, so can put a state that dispersion binds, as it does a large adsorbed molecule, far too high.", "search": "Paths were searched with the potential PET-MAD (PET-MAD-S 1.6, learned from r²SCAN without spin), with D3(BJ) added. From 2 choices of reacting atoms it relaxed 310 poses with the bonds half made, tried to climb from 30 of them to saddles, and drove the bonds from 30 other starts, and found 3 paths, repeats included. A second learned potential made 128 further searches for saddles and relaxed 200 poses of the adsorbed gas. 3 of the lowest paths were then tried in DFT. A path, or another reaction altogether, may exist.", "warnings": "The optimiser's points go through the program's interface for dynamics, which can warn of a trajectory's energy whenever the search jumps to an unrelated structure. A real change of electronic state at a given structure shows against its single point, and is then listed as a doubt."}, "known_errors": ["This sort of step hasn't been checked against measurements. Where 17 of our saddles' energies from the gas were set against experiments, mostly for small molecules on silicon and metals, r²SCAN+rVV10 was off by 0.38 eV on average (70% of their mean size), and too low in 16. On the same structures the error was 0.30 eV (55%) in rev-vdW-DF2, 0.28 eV (51%) in RPBE.", "In 97 random steps of this kind, searched with one potential, a second search with twice the tries found a path more than 0.1 eV lower, or one with no barrier, in 16, where barriers averaged 0.9 eV. Three slower ones hadn't ended, and neither search can find a mechanism that wasn't among its routes.", "On our structures, mostly of non-metals, VASP's single points repeated 133 of r²SCAN+rVV10's barriers to 0.008 eV on average (1% of their mean size), and 159 reaction energies to 0.012 eV (1%). A finer k-mesh moved such values by under 0.01 eV on average (under 1%), and by 0.17 eV at most.", "Energies are electronic ones, extrapolated to no smearing, with no zero-point, thermal or entropy terms and no spin–orbit coupling. They hold for this slab and coverage, and the slab's size wasn't varied for this case."], "reacting_bonds": {"where_the_product's_search_began": "at a GeH bonded to three Ge, with that group's own hydrogen", "bonds_to_form": ["H74–N83", "Ta81–Ge50"], "bonds_to_break": ["Ge50–H74"], "bonds_free_to_break_or_stay": ["Ta81–N83"]}, "outcome": "No path for this step was found, so the barrier is unknown. One search ended thus: “What stays took another site.” The product is the lowest that a separate search with the potential found, relaxed by DFT.", "values": [{"quantity": "barrier", "definition": "No path was found.", "eV": null}, {"quantity": "adsorption energy", "definition": "The energy of the adsorbed complex less that of the reactants apart. It's negative where the gas binds, before it reacts. Only places near the reacting sites were searched.", "eV": {"r²SCAN+rVV10": -0.83, "HSE06-D3(BJ)": -1.02, "rev-vdW-DF2": -0.73, "RPBE": 0.73, "ωB97M-V": -0.99}, "agreement": "The slab's 4 methods with dispersion agree on the sign, and span 0.29 eV, or 35% of r²SCAN+rVV10's value. RPBE, without dispersion, has the opposite sign to r²SCAN+rVV10."}, {"quantity": "reaction energy", "definition": "The energy of the products apart less that of the reactants apart. It's negative where the step releases energy.", "eV": {"r²SCAN+rVV10": -0.6, "HSE06-D3(BJ)": -0.98, "rev-vdW-DF2": -0.61, "RPBE": 0.31, "ωB97M-V": -0.73}, "agreement": "The slab's 4 methods with dispersion agree on the sign, and span 0.38 eV, or 63% of r²SCAN+rVV10's value. RPBE, without dispersion, has the opposite sign to r²SCAN+rVV10."}], "states": {"about": "All of these are r²SCAN+rVV10's, unless a key names another method. An atom's number is its place in the cell, and a bonded neighbour is any atom within about 1.3 times the sum of the covalent radii, which at a saddle can be a mere contact. Energies count from the surface before the step, with any arriving gas far away. Stiff vibrations are the harmonic ones above 1300 cm⁻¹, of the atoms around the reacting bonds alone. Bader's charges are left out where their basins were doubtful, and on a slab with covalent bonds between like atoms, where their signs can mislead. Löwdin's are on another scale, and are too positive by the electrons that their orbitals miss, as their mean shows. A slab's gap and edges are those of the whole thin slab at its k-points, surface states and underside included, so they aren't the material's own. Those points omit Γ, so they can overstate even the slab's gap, and serve only to compare states. Where a molecule has no bound empty level, its LUMO is a state of its box. The dipole is the whole cell's, and is positive where its positive end is on top.", "in_order": [{"state": "the surface before the step", "is": "a minimum", "lengths_Å": {"Ge50–H74": 1.54}, "stiff_vibrations_per_cm": [2048, 2056], "bonded_neighbours_Å": {"Ge50": "H74 1.54, Ge42 2.45, Ge47 2.45, Ge53 2.50", "H74": "Ge50 1.54"}, "loewdin_charges_e": {"Ge50": 0.1, "H74": -0.02, "mean of all atoms": 0.03}, "gap_eV": {"r²SCAN+rVV10": 1.39, "HSE06-D3(BJ)": 1.79}, "band_edges_from_the_vacuum_eV": {"r²SCAN+rVV10": {"highest_filled": -4.93, "lowest_empty": -3.54}, "HSE06-D3(BJ)": {"highest_filled": -5.11, "lowest_empty": -3.32}}, "dipole_e_Å": -0.01}, {"state": "the arriving gas", "is": "a molecule of TaC₁₀H₃₀N₅", "lengths_Å": {"Ta81–N83": 2.03}, "bonded_neighbours_Å": {"Ta81": "N110 1.98, N83 2.03, N119 2.03, N92 2.04, N101 2.04", "N83": "C84 1.44, C82 1.45, Ta81 2.03"}, "loewdin_charges_e": {"Ta81": 1.47, "N83": -0.41, "mean of all atoms": 0.03}, "homo_lumo_gap_eV": {"r²SCAN+rVV10": 3.62, "HSE06-D3(BJ)": 4.46}}, {"state": "the adsorbed complex", "is": "a minimum off the path, the lowest that was found with the gas whole, which may lie at another site", "energy_eV": -0.83, "lengths_Å": {"Ta81–N83": 2.04, "Ta81–H74": 2.96, "H124–H75": 2.06}, "bonded_neighbours_Å": {"H74": "Ge50 1.55", "H75": "Ge51 1.53", "Ta81": "N110 1.98, N119 2.04, N83 2.04, N101 2.04, N92 2.04", "N83": "C84 1.44, C82 1.45, Ta81 2.04", "H124": "C120 1.10"}, "loewdin_charges_e": {"H74": -0.05, "H75": -0.04, "Ta81": 1.46, "N83": -0.41, "H124": 0.15, "mean of all atoms": 0.03}, "gap_eV": {"r²SCAN+rVV10": 1.21, "HSE06-D3(BJ)": 1.79}, "dipole_e_Å": 0.23}, {"state": "the surface after the step", "is": "a minimum", "lengths_Å": {"Ta81–Ge50": 2.9}, "stiff_vibrations_per_cm": [2016], "bonded_neighbours_Å": {"Ge50": "Ge42 2.50, Ge47 2.50, Ge53 2.54, Ta81 2.90", "Ta81": "N119 1.95, N101 1.97, N92 1.97, N110 2.02, Ge50 2.90"}, "loewdin_charges_e": {"Ge50": -0.27, "Ta81": 1.4, "mean of all atoms": 0.03}, "gap_eV": {"r²SCAN+rVV10": 1.35, "HSE06-D3(BJ)": 1.74}, "band_edges_from_the_vacuum_eV": {"r²SCAN+rVV10": {"highest_filled": -3.52, "lowest_empty": -2.17}, "HSE06-D3(BJ)": {"highest_filled": -3.73, "lowest_empty": -1.98}}, "dipole_e_Å": 0.98}, {"state": "the leaving gas", "is": "a molecule of C₂H₇N", "lengths_Å": {"H74–N83": 1.01}, "bonded_neighbours_Å": {"H74": "N83 1.01", "N83": "H74 1.01, C82 1.45, C84 1.45"}, "loewdin_charges_e": {"H74": 0.31, "N83": -0.41, "mean of all atoms": 0.04}, "homo_lumo_gap_eV": {"r²SCAN+rVV10": 5.15, "HSE06-D3(BJ)": 5.61}}]}, "structures": {"about": "Positions in Å of the reacting groups and the atoms that hold them, with the vacuum along +z. The slab is periodic in its plane, so two bonded atoms may be printed a cell apart. The minima and saddles are r²SCAN+rVV10's.", "the surface before the step": "Ge42 7.15 6.99 14.00; Ge47 9.98 9.82 14.00; Ge50 9.02 7.95 15.26; Ge53 10.78 6.19 15.26; H74 8.64 8.33 16.70", "the surface after the step": "Ge42 7.24 7.04 14.05; Ge47 9.93 9.73 14.06; Ge50 8.97 8.00 15.57; Ge53 10.75 6.22 15.24; Ta81 8.45 8.50 18.39; C91 5.79 7.22 19.03; N92 6.57 8.00 18.09; C93 5.72 8.54 17.04; H94 5.00 7.84 19.49; H95 6.41 6.82 19.83; H96 5.30 6.38 18.53; H97 6.30 9.11 16.31; H98 4.96 9.20 17.46; H99 5.21 7.74 16.50; C100 9.78 11.14 19.05; N101 8.98 10.38 18.11; C102 8.44 11.24 17.07; H103 10.17 10.50 19.85; H104 9.17 11.93 19.51; H105 10.62 11.62 18.54; H106 7.79 12.01 17.51; H107 7.86 10.67 16.35; H108 9.24 11.75 16.53; C109 7.20 9.78 20.78; N110 8.17 8.78 20.36; C111 8.74 8.13 21.52; H112 6.76 10.29 19.92; H113 7.68 10.55 21.42; H114 6.39 9.33 21.36; H115 9.25 8.85 22.17; H116 7.97 7.64 22.13; H117 9.46 7.37 21.22; C118 9.44 5.73 18.97; N119 9.79 7.12 18.78; C120 11.18 7.43 19.02; H121 8.38 5.56 18.74; H122 10.02 5.09 18.29; H123 9.64 5.40 20.00; H124 11.82 6.86 18.35; H125 11.38 8.49 18.85; H126 11.47 7.19 20.06"}, "run_times": ["search for the step's paths with the learned potential PET-MAD and D3(BJ), 2 runs (126 atoms): 5,203 to 11,702 s each on 16 vCPUs (AMD EPYC, Intel Xeon).", "first guesses at the step's saddles with the learned potential PET-MAD and D3(BJ), 2 runs (126 atoms): 398 to 712 s each on 16 vCPUs (AMD EPYC, Intel Xeon).", "searches for saddles and their ends with a learned potential, and not DFT, 6 runs (126 atoms): 4 to 175 s each on one shared H100.", "turning groups about their bonds, with no energies, 2 runs: 3 s each on 4 vCPUs (AMD EPYC, Intel Xeon).", "relaxations with a learned potential, and not DFT, 3 runs (116 to 126 atoms): 8 to 19 s each on one shared H100.", "checks of the proposed structures with the learned potential PET-MAD and D3(BJ), 3 runs (126 atoms): 112 to 407 s each on 8 vCPUs (AMD EPYC, Intel Xeon).", "r²SCAN+rVV10 relaxation in our DFT code, with the learned potential PET-MAD choosing the steps, 13 runs (80 to 126 atoms): 62 to 439 s each on 16 vCPUs (AMD EPYC, Intel Xeon).", "r²SCAN+rVV10 single point in our DFT code, with a search for lower electronic states, 13 runs (80 to 126 atoms): 179 to 1,004 s each on 16 vCPUs (AMD EPYC, Intel Xeon, Intel Xeon 6975P-C).", "r²SCAN+rVV10 relaxation of a molecule in our DFT code, with the learned potential PET-MAD choosing the steps (46 atoms): 51 s on 16 vCPUs (AMD EPYC).", "r²SCAN+rVV10 single point of a molecule in our DFT code, with a search for lower electronic states (46 atoms): 48 s on 16 vCPUs (AMD EPYC).", "r²SCAN+rVV10 search for saddles and their ends in our DFT code, with the learned potential PET-MAD choosing the steps, 2 runs (126 atoms): 7,326 to 16,532 s each on 16 vCPUs (AMD EPYC, Intel Xeon).", "search for the lowest product with the learned potential PET-MAD and D3(BJ) (126 atoms): 739 s on 16 vCPUs (Intel Xeon).", "r²SCAN+rVV10 relaxation of a molecule in our DFT code, with the learned potential PET-MAD choosing the steps, 2 runs (10 atoms): 21 to 29 s each on 8 vCPUs (AMD EPYC).", "r²SCAN+rVV10 single point of a molecule in our DFT code, with a search for lower electronic states, 2 runs (10 atoms): 21 to 28 s each on 8 vCPUs (AMD EPYC, AMD EPYC 9755).", "rev-vdW-DF2 single point of a molecule in our DFT code, with a search for lower electronic states (46 atoms): 58 s on 16 vCPUs (Intel Xeon).", "RPBE single point of a molecule in our DFT code, with a search for lower electronic states (46 atoms): 44 s on 16 vCPUs (Intel Xeon).", "HSE06-D3(BJ) single point of a molecule in our DFT code, with a search for lower electronic states (46 atoms): 14 s on one H100.", "ωB97M-V single point of a molecule in our DFT code, with a search for lower electronic states (46 atoms): 33 s on one H100.", "rev-vdW-DF2 single point of a molecule in our DFT code, with a search for lower electronic states (10 atoms): 17 s on 8 vCPUs (AMD EPYC).", "RPBE single point of a molecule in our DFT code, with a search for lower electronic states (10 atoms): 8 s on 8 vCPUs (AMD EPYC).", "HSE06-D3(BJ) single point of a molecule in our DFT code, with a search for lower electronic states (10 atoms): 21 s on 8 vCPUs (AMD EPYC).", "ωB97M-V single point of a molecule in our DFT code, with a search for lower electronic states (10 atoms): 118 s on 8 vCPUs (Intel Xeon).", "rev-vdW-DF2 single point in our DFT code, with a search for lower electronic states, 4 runs (80 to 126 atoms): 116 to 378 s each on 16 vCPUs (AMD EPYC 9755, Intel Xeon, Intel Xeon 6975P-C).", "RPBE single point in our DFT code, with a search for lower electronic states, 4 runs (80 to 126 atoms): 95 to 226 s each on 16 vCPUs (AMD EPYC, AMD EPYC 9755, Intel Xeon).", "HSE06-D3(BJ) single point in our DFT code, with a search for lower electronic states (80 atoms): 20 s on one H200.", "ωB97M-V single point in our DFT code, with a search for lower electronic states, 4 runs (80 to 126 atoms): 57 to 77 s each on one H100.", "HSE06-D3(BJ) single point in our DFT code, with a search for lower electronic states, 3 runs (116 to 126 atoms): 26 to 28 s each on one H100.", "r²SCAN+rVV10 force constants by finite differences in our DFT code, 5 runs (46 to 126 atoms): 702 to 3,652 s each on 16 vCPUs (AMD EPYC, AMD EPYC 9755, Intel Xeon, Intel Xeon 6975P-C).", "r²SCAN+rVV10 force constants by finite differences in our DFT code (10 atoms): 163 s on 8 vCPUs (AMD EPYC)."]}